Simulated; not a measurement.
{"formula": "MgCdTe2", "space_group": "Pmc2_1", "property": "point defect", "of": {"defect": "Li on Cd's site"}, "method": {"name": "HSE06 supercell at one k-point, with the atoms held where r²SCAN+rVV10 left them after a search in PBEsol, and corrected for its size", "program": "VASP 6.6.1, with our DFT code for the band gap and the permittivities, and pydefect 0.10.1 for the correction", "known_error": "Only two deep acceptors' levels were checked, which were 0.06 and 0.13 eV deeper than measured; it binds localised holes less deeply than our study in r²SCAN, by up to 2 eV in the widest gaps."}, "notes": ["Charges from +1 to −1 were calculated, in a supercell of 48 atoms whose images lie 10.9 Å apart. There, at one mean-value k-point, away from Γ, VASP relaxed eight defect structures with PBEsol, and then, with r²SCAN+rVV10, the best at each charge that the defect held. A relaxation stops, often at its first step in the second functional, once it is predicted to gain under 4 meV more in the first or 8 meV in the second, and that gain is counted. One that runs out of steps may have up to 50 meV left. The size correction (after Kumagai and Oba) uses a static permittivity of 8.3 to 8.8 by axis.", "This Li has no valence electron left to give once the defect's charge is −1, so at +1 the further holes are on the host's atoms, some of which may have formed a new bond. Only the nearest neighbours are listed, so longer bonds may be left out.", "The remaining notes are on the crystal's structure and ground state.", "The gap in r²SCAN+rVV10 is typically 20 to 30% too narrow, by our tests.", "With spin–orbit coupling a gap in r²SCAN+rVV10 is usually too narrow, so it needn't be nearer the real one than the gap without."], "caution": "Some of these results are doubtful; see the notes after them.", "structure": {"cell": {"a": 4.588, "b": 7.908, "c": 7.498}, "sites": [["Mg", "2a", 0, 0.1665, 0], ["Cd", "2b", 0.5, 0.3332, 0.4986], ["Te", "2a", 0, 0.1639, 0.6283], ["Te", "2b", 0.5, 0.3293, 0.1211]], "relaxed_in": "r²SCAN+rVV10", "starting_structure": "a calculated one from the Alexandria database"}, "values": {"host_band_gap_eV": 2.42, "stable_charges": null, "transition_levels": [{"charges": "+1/-1", "above_valence_band_eV": null, "below_conduction_band_eV": null}]}, "ground_state": {"method": "r²SCAN+rVV10", "program": "our DFT code", "energy_above_hull_meV_per_atom": 4, "magnetic_order": "none"}, "notes_on_the_results": {"notes": ["VASP then ran HSE06 on three of the defect's structures and on the perfect cell, with the atoms held. Those are the states that were stable in r²SCAN or might become so, and the hybrid hasn't tested any other charge. The valence-band top is the perfect cell's highest level, moved by r²SCAN's step from its k-point to the true top, and the gap of 2.4 eV is HSE06's by our DFT code. These values leave out spin–orbit coupling, which narrows the ground state's gap by 0.25 eV.", "As the Fermi level rises through the gap, the defect's charge seems to go from +1 to −1. (+1/−1) isn't settled: at a charge of 0, the study in r²SCAN, with self-interaction taken out, traps its hole, and the hybrid binds it less than that study does, and by under 0.6 eV if at all, on a structure from that study. Whatever that state's energy, the charges +1 and −1 cross 0.13 eV above the valence-band top and 2.28 eV below the conduction-band bottom, so the acceptor level is at least that deep. The charge of +1 may not be stable at all, since the state at a charge of 0 may lie lower.", "Counting from the valence-band top, the study from r²SCAN+rVV10's energies, in the same gap, has (0/−1) at 0.34 eV. That study's energy at a charge of 0 isn't plain r²SCAN's, whose self-interaction tends to spread a carrier. The trapped hole's energy is taken from its orbital, as calculated in the same structure without that carrier.", "At a charge of −1, it has 4 Te at 2.74 to 2.77 Å, where Cd had 4 Te at 2.83 Å. At a charge of +1, it has 4 Te at 2.64 to 2.83 Å, where Cd had 4 Te at 2.83 Å, and lies 0.6 Å off the site, and 2 Te atoms have moved 0.9 to 1.0 Å off their sites.", "With self-interaction taken out, the study in r²SCAN traps a hole 0.34 eV from the valence-band top, at a charge of 0. Methods can differ by half an eV or more on such a carrier, even on one structure.", "These further numbers aren't settled. A state at a charge of 0 isn't counted, since a carrier is bound less than in r²SCAN with its self-interaction taken out. If it is counted, then by HSE06's own states, at +1, 0 and −1, the metastable (0/−1) lies 0.08 eV above the valence-band top. The energy of so spread a hole depends on the cell. At its one k-point, the perfect crystal's highest filled level lies 0.13 eV below the valence-band top, and the hole gains up to 0.08 eV by exchange with itself.", "No starting structure put a second hole into the first one's distortion, so a state with two may lie lower than any here, which would deepen its level or add one.", "HSE06 often makes so wide a gap too narrow, by a few tenths of an eV or, in the widest, by over 2 eV, so levels may lie further from one edge or both than is given, and one just inside the true gap may be missed.", "Another form of this crystal is 1 meV per atom lower, so this one may be unstable to a distortion that this supercell can't hold."]}, "run_times": {"this_property": ["Our DFT code, r²SCAN single point, 2 runs (8 atoms): 8 s (45 k-points) and 16 s (144 k-points) on 4 vCPUs (AMD EPYC).", "Our DFT code, r²SCAN single point with band energies, 3 runs (8 atoms): from 9 s (45 k-points, bands at 4 k-points) to 16 s (45 k-points, bands at 48 k-points) on 4 vCPUs (AMD EPYC), summing to 37 s.", "Our DFT code, HSE06 single point with band energies (8 atoms, 45 k-points, bands at 2 k-points): 67 s on 16 vCPUs (AMD EPYC).", "Our DFT code, r²SCAN DFPT Γ-point phonons, permittivity and Born charges with their ground state (8 atoms, 54 k-points, 128-point k-mesh for the density and further k-points of its own for the field's response): 78 s on 16 vCPUs (AMD EPYC).", "pydefect, finite-size charge corrections, 12 runs: 2 to 4 s each on 4 vCPUs (Intel Xeon), summing to 31 s.", "Its runs, timed or not, include those on the perfect crystal, and the semilocal search for the defect's structures."]}}